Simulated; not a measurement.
{"formula": "Sn2TeS3", "space_group": "C2/m", "property": "point defect", "of": {"defect": "interstitial Te"}, "method": {"name": "r²SCAN+rVV10 supercell at one k-point, searched from several starting structures in PBEsol, corrected for its size, and set against HSE06's band edges", "program": "VASP 6.6.1, with our DFT code for the band edges and the permittivity, and pydefect 0.10.1 for the correction"}, "notes": ["Charges from 0 to −2 were calculated, in a supercell of 48 atoms whose images lie 11.8 Å apart. There, at one mean-value k-point, away from Γ, VASP relaxed twelve defect structures with PBEsol, and then, with r²SCAN+rVV10, the best at each charge that the defect held. A relaxation stops, often at its first step in the second functional, once it is predicted to gain under 4 meV more in the first or 8 meV in the second, and that gain is counted. One that runs out of steps may have up to 50 meV left. The size correction (after Kumagai and Oba) uses a static permittivity of 8 to 20 by axis.", "Only its likeliest places were calculated, so a lower one may have been missed. Only the nearest neighbours are listed, so longer bonds may be left out.", "The remaining notes are on the crystal's structure and ground state.", "Without spin–orbit coupling, a narrow gap in r²SCAN+rVV10 of a compound of Sb, Te, Hg or Tl can be too wide as well as too narrow."], "caution": "Some of these results are doubtful; see the notes after them.", "values": {"host_band_gap_eV": 1.06, "stable_charges": [0], "further_charges_may_be_stable": true, "transition_levels": [], "formation_energy_with_fermi_level_at_valence_band_top_eV": {"0": 1.24}, "formation_energy_with_fermi_level_in_mid_gap_eV": 1.24, "growth_for_these_energies": {"favours_the_defect": "most", "chemical_potentials_from_elements_at_0_K_eV": {"Te": 0.0}, "in_equilibrium_with": ["the phases into which the crystal would decompose, in its place", "elemental Te"]}}, "structure": {"cell": {"a": 12.514, "b": 7.539, "c": 9.026, "beta": 133.59}, "sites": [["Sn", "4g", 0, 0.2456, 0], ["Sn", "4i", 0.2509, 0, 0.4963], ["Te", "4i", 0.4339, 0, 0.1658], ["S", "4i", 0.0287, 0, 0.8306], ["S", "8j", 0.2196, 0.2469, 0.6673]], "relaxed_in": "r²SCAN+rVV10", "starting_structure": "a calculated one from the Open Quantum Materials Database"}, "ground_state": {"method": "r²SCAN+rVV10", "program": "our DFT code", "energy_above_hull_meV_per_atom": 40, "magnetic_order": "none"}, "notes_on_the_results": {"notes": ["Aligned by the mean electrostatic potential, HSE06's valence-band top lies 0.23 eV below r²SCAN+rVV10's, and its conduction-band bottom 0.15 eV above r²SCAN+rVV10's, whose gap is 0.67 eV with the supercell's settings. These values leave out spin–orbit coupling, which hardly changes the ground state's gap. Unless it is said below, a deep level stays put while those edges move, so its depth changes by that edge's shift.", "The defect is neutral at every Fermi level, with no level in the gap.", "At a charge of 0, it has 3 S at 2.55 to 3.29 Å, 2 Te at 2.78 to 3.39 Å and 1 Sn at 2.81 Å, and one Te atom has moved 0.8 Å away from it.", "These energies put the crystal 40 meV per atom above its competing phases of other formulas, so it is taken as level with them, which narrows the chemical potentials' range or fixes them.", "No run was made at a positive charge, since the search stops where PBEsol shows no level of the defect's own for more holes, so such a state isn't ruled out.", "The remaining notes are on the crystal's structure and ground state.", "The crystal's relaxation moved far from the starting structure.", "The crystal's relaxation began in space group P-1 with 12 atoms in the primitive cell, and ended within 0.03 Å of the higher symmetry of space group C2/m."], "on_the_method": {"known_error": "This sort of defect wasn't checked systematically, but donors' levels deeper than 0.1 eV were 0.4 eV from measured ones on average, and anion vacancies' 0.6 eV; formation energies were 0.5 eV off for Schottky and Frenkel pairs, nearly all in halides, and a like calculation of neutral oxygen vacancies was 0.8 eV off."}}, "run_times": {"this_property": ["Our DFT code, r²SCAN single point (12 atoms, 36 k-points): 10 s on 4 vCPUs (AMD EPYC).", "Our DFT code, r²SCAN single point (12 atoms, 5×5×5 k-mesh): 8 s on 16 vCPUs (AMD EPYC).", "Our DFT code, r²SCAN single point with band energies, 2 runs (12 atoms, 80 k-points): 12 s (bands at 53 k-points) and 18 s (bands at 247 k-points) on 16 vCPUs (AMD EPYC).", "Our DFT code, r²SCAN single point with band energies (12 atoms, 4×4×4 k-mesh, bands at 4 k-points): 14 s on 4 vCPUs (AMD EPYC).", "Our DFT code, HSE06 single point with band energies (12 atoms, 4×4×4 k-mesh, bands at 4 k-points): 2.6 min on 32 vCPUs (Intel Xeon).", "Our DFT code, r²SCAN DFPT Γ-point phonons, permittivity and Born charges with their ground state (12 atoms, 80 k-points, further k-points of its own for the field's response): 73 s on 16 vCPUs (AMD EPYC).", "pydefect, finite-size charge corrections, 4 runs: 2 s each on 4 vCPUs (Intel Xeon), summing to 8 s.", "Its runs, timed or not, include those on the perfect crystal, and any on an element, but not those behind its hull of competing phases."]}}